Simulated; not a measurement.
{"formula": "Tl6TeO6", "space_group": "R-3", "property": "dielectric response", "method": {"name": "r²SCAN perturbation theory, at 0 K", "program": "dft", "known_error": "In our tests against measurements, in r²SCAN, electronic permittivities of main-group and closed-shell compounds were typically 4% too high (65 crystals), and static ones from 20 to 40 were 16% off (20, mostly measured at room temperature)."}, "notes": ["The indices and the reflectance, at normal incidence, hold well below the gap and above the vibrations, and the polarisability is by Clausius and Mossotti's relation. A single permittivity is a mean over directions, and the single index and the reflectance follow from the mean electronic permittivity. The principal indices are listed lowest first, and the birefringence is their spread.", "Tensors have x along a and y in the plane of a and b, and a Born tensor is that of the atom at its site's listed position, with a row for each direction of the field.", "The listed frequencies are harmonic, at Γ and transverse, with each degenerate set given once. Stability away from Γ wasn't calculated.", "The values leave out spin–orbit coupling.", "The remaining notes are on the crystal's structure and ground state.", "The gap in r²SCAN is typically 20 to 30% too narrow, by our tests."], "caution": "Some of these results are doubtful; see the notes after them.", "values": {"static_permittivity": 26.6, "electronic_permittivity": 6.78, "ionic_permittivity": 19.8, "refractive_index": 2.6, "principal_refractive_indices": [2.574, 2.619, 2.619], "birefringence": 0.045, "reflectance_below_the_gap": 0.198, "electronic_polarisability_Å3_per_formula_unit": 39.8, "static_permittivity_tensor": [[26.4, 0, 0], [0, 26.4, 0], [0, 0, 27.1]], "electronic_permittivity_tensor": [[6.86, 0, 0], [0, 6.86, 0], [0, 0, 6.63]], "born_charges_e": [{"site": "Tl", "mean": 1.94, "tensor": [[1.28, 0.18, 0.29], [0.15, 2.45, -0.08], [0.33, -0.23, 2.09]]}, {"site": "Te", "mean": 5.2, "tensor": [[5.43, -0.85, 0], [0.85, 5.43, 0], [0, 0, 4.74]]}, {"site": "O", "mean": -2.81, "tensor": [[-2.29, -0.01, -0.23], [-0.26, -3.25, 0.07], [-0.16, 0.21, -2.88]]}], "infrared_active_frequencies_cm-1": [40, 49, 57, 68, 111, 124, 260, 291, 352, 383, 535, 543], "permittivity_that_each_adds": [2.74, 3.25, 0.16, 0.06, 7.35, 2.82, 0.19, 0.12, 1.78, 0.88, 0.11, 0.34], "other_optical_frequencies_cm-1": [30, 36, 49, 60, 87, 91, 155, 175, 375, 381, 496, 634], "highest_polar_longitudinal_frequency_cm-1": 572}, "structure": {"cell": {"a": 9.647, "c": 9.426}, "sites": [["Tl", "18f", 0.0507, 0.2364, 0.6707], ["Te", "3a", 0, 0, 0], ["O", "18f", 0.1657, 0.1654, 0.8809]], "relaxed_in": "r²SCAN", "starting_structure": "a calculated one from the Materials Project"}, "ground_state": {"method": "r²SCAN", "program": "dft", "energy_above_hull_meV_per_atom": 0, "magnetic_order": "none"}, "notes_on_the_results": {"notes": ["The k-mesh may be coarse for the vibrations. It wasn't refined further, since a small error in their forces would change the static permittivity by under 4%.", "Of the 19.8 that the ions add to the mean permittivity, 7.35 comes from the vibration at 111 cm⁻¹ (kinetic energy 38% Te, 37% O and 24% Tl), 3.25 from that at 49 cm⁻¹ (91% Tl) and 2.82 from that at 124 cm⁻¹ (49% Te, 30% O and 21% Tl). The lowest vibration that adds 0.1 or more is at 40 cm⁻¹ (95% Tl), and adds 2.74. The polar vibrations' mean frequency, weighted by what each adds and taken over inverse squares, is 71 cm⁻¹.", "The lowest optical vibration's kinetic energy is 100% Tl, and the highest one's 100% O.", "The structure's symmetry forbids piezoelectricity.", "The remaining notes are on the crystal's structure and ground state.", "The crystal's relaxation moved far from the starting structure."]}, "run_times": {"this_property": ["r²SCAN DFPT Γ-point phonons, permittivity and Born charges with their ground state (13 atoms, 81 k-points, further k-points of its own for the field's response): 41 s on 16 vCPUs (AMD EPYC)."]}}